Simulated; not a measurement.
{"formula": "Ir", "space_group": "Fm-3m", "property": "relaxed structure and ground state", "method": {"name": "PBE0", "program": "dft", "in_general": "The crystal is relaxed with density functional theory in a plane-wave PAW code, using PBE0, a hybrid functional with a quarter of exact exchange, with spin. DFT starts from a learned potential's guess (PET-MAD or PET-OMat) where that lies near the starting structure, and from the starting structure too where the guess goes far. A few collinear magnetic orders are tried wherever a moment survives, and the relaxation keeps the starting symmetry unless such an order lowers it. All this is at 0 K, for perfectly ordered crystals, without zero-point energy, spin–orbit coupling, a Hubbard U or long-range dispersion forces. Here r²SCAN relaxes each crystal first and searches its magnetic orders. PBE0 then relaxes it again on a coarser k-mesh, and its energy is corrected to the usual mesh by the change that r²SCAN shows between the two. In HSE06, where we tested it, that leaves an error of about 2 meV per atom in an insulator, and up to 20 in a metal. Where both functionals give a crystal no moments and a gap of over 0.15 eV, and r²SCAN shows that the coarser mesh displaces its structure, that is corrected in the same way."}, "notes": ["PBE0 began from r²SCAN's result, and ran on a coarser k-mesh. Its energy is corrected to the usual mesh by the change that r²SCAN shows between the two, which in a metal leaves it uncertain by 5 to 20 meV per atom."], "caution": "Some of these results are doubtful; see the notes after them.", "structure": {"cell": {"a": 3.825}, "sites": [["Ir", "4a", 0, 0, 0]], "relaxed_in": "PBE0", "starting_structure": "a measured one from the Crystallography Open Database", "before_relaxation": {"space_group": "Fm-3m", "cell": {"a": 3.839}, "sites": [["Ir", "4a", 0, 0, 0]]}}, "values": {"volume_Å3_per_atom": 13.99, "density_g_per_cm3": 22.81, "formation_energy_eV_per_atom": 0.002, "band_gap_eV": 0.0, "magnetic_order": "none"}, "measured": ["Measured at an unlisted temperature: a = 3.839 Å (Wyckoff, Crystal Structures, volume 1, 1963; COD 9008470). The relaxed volume is 1.1% smaller."], "notes_on_the_results": {"notes": ["Relaxed Ir: space group Fm-3m, 1 atom in the primitive cell, 13.99 Å³ per atom, 22.81 g/cm³", "Neighbours: Ir has 12 Ir at 2.70 Å [cuboctahedron].", "Formation energy: 0.002 eV per atom, from fcc Ir (space group Fm-3m). That reference has the faint moment of the first k-mesh, which is why this value isn't zero.", "Magnetism: no moments. r²SCAN gives no moments. A start with parallel high spins in PBE0 ends with a net moment of 0.05 μB per formula unit, on 2,744 k-points. So faint a moment can come from the mesh, and it was tested on two finer ones. On 4,913 points it dies away. Held at its first size there, it raises the energy by 0.33 meV per atom. On 8,000 points it dies away. Held at its first size there, it raises the energy by 2.18 meV per atom. So the state without moments is given. The DFT code warns that on 4,913 points the held run is probably on a saddle, so a held moment may lie lower there than is given.", "r²SCAN had relaxed the crystal to 14.20 Å³ per atom.", "Band gap (PBE0): none, so it is a metal."], "on_the_method": {"caveats": ["The DFT code warns that on 4,913 points the held run is probably on a saddle, so a held moment may lie lower there than is given."]}}, "run_times": {"this_calculation": ["r²SCAN single point, 11 runs: from 1 s (1 atom, 16×16×16 k-mesh, light settings) to 9 s (2 atoms, 2,048 k-points, spin-polarised, light settings) on 4 vCPUs (AMD EPYC), summing to 40 s.", "r²SCAN relaxation, 2 runs (1 atom): 4 s (18×18×18 k-mesh, 5 steps) and 6 s (24×24×24 k-mesh, 4 steps) on 4 vCPUs (AMD EPYC).", "PBE0 single point, 3 runs (1 atom, 14×14×14 k-mesh): from 21 s to 1.7 min (spin-polarised) on 16 vCPUs, summing to 2.9 min.", "PBE0 relaxation, 2 runs (1 atom, 14×14×14 k-mesh, 5 steps): 71 s and 4.1 min (spin-polarised) on 16 vCPUs (Intel Xeon).", "PBE0 single point, 8 runs (1 atom): from 46 s (17×17×17 k-mesh) to 5.8 min (17×17×17 k-mesh, spin-polarised) on 16 vCPUs (Intel Xeon), summing to 22 min.", "Together these used 8.1 vCPU-hours."]}}